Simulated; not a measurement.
{"formula": "Sc3VO7", "space_group": "C222_1", "property": "spin–orbit splittings at the band edges", "method": {"name": "r²SCAN with spin–orbit coupling", "program": "dft", "known_error": "In our tests on 11 semiconductors with no atom heavier than tellurium, r²SCAN's split-off energies were typically 5% under the measured ones (in Carrier and Wei, arXiv:cond-mat/0403409), while its gaps are usually too narrow, and its spin splittings have had only one test against measurement (Sakano et al., arXiv:1205.3005)."}, "notes": ["The bands, and so the gap, were made self-consistent with spin–orbit coupling, with no atom moved.", "Coordinates of k are in the reciprocal axes of the conventional cell.", "The remaining notes are on the crystal's structure and ground state.", "The gap in r²SCAN is typically 20 to 30% too narrow, by our tests."], "structure": {"cell": {"a": 7.125, "b": 9.779, "c": 6.895}, "sites": [["Sc", "4a", 0.0582, 0, 0], ["Sc", "8c", 0.2294, 0.2712, 0.7621], ["V", "4a", 0.5133, 0, 0], ["O", "4b", 0, 0.1265, 0.25], ["O", "4b", 0, 0.5685, 0.25], ["O", "4b", 0, 0.8539, 0.25], ["O", "8c", 0.1711, 0.3713, 0.0558], ["O", "8c", 0.2049, 0.3735, 0.4761]], "relaxed_in": "r²SCAN", "starting_structure": "a guess, made by putting other elements into a known structure and scaling its cell"}, "values": {"r²SCAN_gap_without_the_coupling_eV": 1.81, "r²SCAN_gap_with_the_coupling_eV": 1.81, "valence_top_at": "near k = (0, 1, 0.01)", "conduction_bottom_at": "Γ", "valence_spin_splitting_meV": 0, "valence_spin_splitting_coefficient_α_eV_Å": "under 0.05", "conduction_spin_splitting_meV": 0, "conduction_spin_splitting_coefficient_α_eV_Å": "under 0.05"}, "ground_state": {"method": "r²SCAN", "program": "dft", "energy_above_hull_meV_per_atom": 70, "magnetic_order": "none"}, "notes_on_the_results": {"notes": ["Without the coupling, neither edge is a threefold level that lies clear of the other bands, so no split-off energy is given.", "Spins at the valence edge: the band's two branches lie within 1 meV of each other. Near the zone-boundary point k = (0, 1, 0) they have no splitting that is linear in k, or one with a coefficient under 0.05 eV Å.", "Spins at the conduction edge: the band's two branches lie within 1 meV of each other. Near Γ they have no splitting that is linear in k, or one with a coefficient under 0.05 eV Å."]}, "run_times": {"this_property": ["r²SCAN+SOC single point with band energies (22 atoms, 48 k-points, with a search for the band edges over many further k-points): 56 s on 16 vCPUs (AMD EPYC)."]}}